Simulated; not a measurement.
{"formula": "CsLaZnTe3", "space_group": "Cmcm", "property": "infrared spectrum", "method": {"name": "r²SCAN+rVV10, from the harmonic vibrations at Γ and the Born charges, with the response to a field in r²SCAN", "program": "dft", "known_error": "In our tests of r²SCAN on 200 measured infrared and Raman lines of 41 crystals, half of the frequencies were within 1.6% and nine in ten within 7%, soft ones worst, but no intensity was compared with a measurement."}, "notes": ["By symmetry, the optical modes are 5Ag + 4B1g + B2g + 5B3g, seen in Raman spectra alone; 6B1u + 6B2u + 4B3u, seen in infrared spectra alone; and 2Au, seen in neither.", "Only a few kinds of bond are examined in naming a mode's motion, so it may also stretch others.", "The lines are at their harmonic, transverse frequencies. Stability away from Γ wasn't calculated. Intensities are areas, averaged over directions and for a mole of the formula as it's written. A relative one has the largest as 100, and is null where symmetry forbids the line. Brackets give the direction of the field that is absorbed. Only the main shares of the kinetic energy are given.", "The values leave out spin–orbit coupling.", "The remaining notes are on the crystal's structure and ground state.", "The gap in r²SCAN+rVV10 is typically 20 to 30% too narrow, by our tests.", "With spin–orbit coupling a gap in r²SCAN+rVV10 is usually too narrow, so it needn't be nearer the real one than the gap without."], "values": {"infrared_active_lines": 16, "strongest_line_cm-1": 112, "its_intensity_km_per_mol": 268, "total_intensity_km_per_mol": 852, "highest_polar_longitudinal_frequency_cm-1": 194, "lines": [{"frequency_cm-1": 22, "symmetry": "B1u (∥ c)", "relative_intensity": 0, "raman_active": false, "kinetic_energy": "Te 43%, La 28%, Cs 28%"}, {"frequency_cm-1": 40, "symmetry": "Au", "relative_intensity": null, "raman_active": false, "kinetic_energy": "Te 56%, La 44%"}, {"frequency_cm-1": 41, "symmetry": "B1g", "relative_intensity": null, "raman_active": true, "kinetic_energy": "Cs 48%, Te 35%, Zn 17%"}, {"frequency_cm-1": 41, "symmetry": "B3g", "relative_intensity": null, "raman_active": true, "kinetic_energy": "Cs 86%"}, {"frequency_cm-1": 42, "symmetry": "Ag", "relative_intensity": null, "raman_active": true, "kinetic_energy": "Te 50%, Cs 28%, Zn 22%"}, {"frequency_cm-1": 57, "symmetry": "B1u (∥ c)", "relative_intensity": 5, "raman_active": false, "kinetic_energy": "Cs 52%, Te 29%, La 16%"}, {"frequency_cm-1": 58, "symmetry": "B3g", "relative_intensity": null, "raman_active": true, "kinetic_energy": "Te 65%, Zn 24%"}, {"frequency_cm-1": 58, "symmetry": "B3u (∥ a)", "relative_intensity": 0, "raman_active": false, "kinetic_energy": "Cs 46%, Te 25%, La 24%"}, {"frequency_cm-1": 59, "symmetry": "B2u (∥ b)", "relative_intensity": 1, "raman_active": false, "kinetic_energy": "Te 63%, Zn 19%, La 15%"}, {"frequency_cm-1": 61, "symmetry": "B1g", "relative_intensity": null, "raman_active": true, "kinetic_energy": "Cs 48%, Zn 29%, Te 23%"}, {"frequency_cm-1": 61, "symmetry": "B3u (∥ a)", "relative_intensity": 0, "raman_active": false, "kinetic_energy": "Cs 34%, Zn 33%, Te 31%"}, {"frequency_cm-1": 66, "symmetry": "Ag", "relative_intensity": null, "raman_active": true, "kinetic_energy": "Cs 67%, Te 25%"}, {"frequency_cm-1": 68, "symmetry": "B1u (∥ c)", "relative_intensity": 10, "raman_active": false, "kinetic_energy": "Te 56%, La 34%"}, {"frequency_cm-1": 70, "symmetry": "B2u (∥ b)", "relative_intensity": 11, "raman_active": false, "kinetic_energy": "Cs 76%, Te 16%"}, {"frequency_cm-1": 91, "symmetry": "B2g", "relative_intensity": null, "raman_active": true, "kinetic_energy": "Te 100%"}, {"frequency_cm-1": 95, "symmetry": "B1g", "relative_intensity": null, "raman_active": true, "kinetic_energy": "Te 97%"}, {"frequency_cm-1": 99, "symmetry": "B2u (∥ b)", "relative_intensity": 0, "raman_active": false, "kinetic_energy": "Te 43%, La 40%, Zn 17%"}, {"frequency_cm-1": 99, "symmetry": "B1g", "relative_intensity": null, "raman_active": true, "kinetic_energy": "Zn 54%, Te 45%", "motion": "stretches Zn–Te"}, {"frequency_cm-1": 100, "symmetry": "B3u (∥ a)", "relative_intensity": 32, "raman_active": false, "kinetic_energy": "Zn 52%, Te 47%", "motion": "stretches Zn–Te"}, {"frequency_cm-1": 104, "symmetry": "B3g", "relative_intensity": null, "raman_active": true, "kinetic_energy": "Te 95%"}, {"frequency_cm-1": 111, "symmetry": "Ag", "relative_intensity": null, "raman_active": true, "kinetic_energy": "Te 95%"}, {"frequency_cm-1": 111, "symmetry": "Au", "relative_intensity": null, "raman_active": false, "kinetic_energy": "La 56%, Te 44%"}, {"frequency_cm-1": 112, "symmetry": "B3u (∥ a)", "relative_intensity": 100, "raman_active": false, "kinetic_energy": "La 54%, Te 44%"}, {"frequency_cm-1": 114, "symmetry": "Ag", "relative_intensity": null, "raman_active": true, "kinetic_energy": "Te 95%"}, {"frequency_cm-1": 118, "symmetry": "B2u (∥ b)", "relative_intensity": 1, "raman_active": false, "kinetic_energy": "Te 65%, La 29%"}, {"frequency_cm-1": 128, "symmetry": "B1u (∥ c)", "relative_intensity": 58, "raman_active": false, "kinetic_energy": "La 53%, Te 34%"}, {"frequency_cm-1": 136, "symmetry": "B3g", "relative_intensity": null, "raman_active": true, "kinetic_energy": "Te 99%"}, {"frequency_cm-1": 145, "symmetry": "B1u (∥ c)", "relative_intensity": 58, "raman_active": false, "kinetic_energy": "Te 60%, La 40%"}, {"frequency_cm-1": 151, "symmetry": "B2u (∥ b)", "relative_intensity": 11, "raman_active": false, "kinetic_energy": "La 69%, Te 31%"}, {"frequency_cm-1": 155, "symmetry": "Ag", "relative_intensity": null, "raman_active": true, "kinetic_energy": "Zn 66%, Te 34%", "motion": "stretches Zn–Te"}, {"frequency_cm-1": 176, "symmetry": "B2u (∥ b)", "relative_intensity": 14, "raman_active": false, "kinetic_energy": "Zn 50%, Te 30%, La 20%", "motion": "stretches Zn–Te"}, {"frequency_cm-1": 185, "symmetry": "B1u (∥ c)", "relative_intensity": 15, "raman_active": false, "kinetic_energy": "Zn 64%, Te 25%", "motion": "stretches Zn–Te"}, {"frequency_cm-1": 185, "symmetry": "B3g", "relative_intensity": null, "raman_active": true, "kinetic_energy": "Zn 73%, Te 27%", "motion": "stretches Zn–Te"}]}, "structure": {"cell": {"a": 4.548, "b": 16.606, "c": 12.138}, "sites": [["Cs", "4c", 0, 0.2582, 0.25], ["La", "4a", 0, 0, 0], ["Zn", "4c", 0, 0.5414, 0.25], ["Te", "4c", 0, 0.9426, 0.25], ["Te", "8f", 0, 0.3723, 0.5671]], "relaxed_in": "r²SCAN+rVV10", "starting_structure": "a measured one from the Crystallography Open Database"}, "ground_state": {"method": "r²SCAN+rVV10", "program": "dft", "energy_above_hull_meV_per_atom": 0, "magnetic_order": "none"}, "notes_on_the_results": {"notes": ["The Born charges, as means over directions and each element's atoms, are 1.40 for Cs, 3.60 for La, 1.59 for Zn and −2.20 for Te. A line's dipole needn't follow from the mean Born charges, since their principal values run from 1.12 to 1.84 for Cs, from 1.54 to 4.88 for La, from 0.77 to 2.10 for Zn and from −3.38 to −1.14 for Te."]}, "run_times": {"this_property": ["r²SCAN+rVV10 finite-difference Γ-point phonons with their ground state (12 atoms, 48 k-points): 7.2 min on 4 vCPUs (Intel Xeon Platinum 8488C).", "r²SCAN DFPT permittivity and Born charges with their ground state (12 atoms, 48 k-points, 216-point k-mesh for the density and further k-points of its own for the field's response): 9.3 min on 4 vCPUs (Intel Xeon Platinum 8375C).", "Together these used 66 vCPU-minutes."]}}